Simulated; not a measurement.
{"material": "amorphous SiO₂/largely crystalline HfO₂ with an oxide layer of 75% Zr and 25% Mg", "family": "dipole layers between amorphous silica and largely crystalline hafnia", "design": {"dopant": "Mg", "codopant": "Zr", "share": 75}, "added_cations_1e14_per_cm2": {"Mg": 1.81, "Zr": 5.44}, "method": "Learned potentials made this structure. NEP89 quenched the two films, and PET-MAD relaxed them, and then, with every mass set to 25 u, melted the middle of the stack at 5000 K, held it at 3200 K for 4.5 ps, cooled it to 1400 K in 9 ps and then to 100 K, and relaxed it. r²SCAN at 500 eV (PAW, Γ point, dipole correction) then relaxed it for up to 12 steps, towards 0.12 eV/Å. Atoms tagged 0 stayed where the potentials put them, and those tagged 2 moved as one body. The undoped stacks' and crystalline oxides' values were calculated beforehand in the DFT code, with the same PAW files. A threshold shift is the vacuum step of a blank, which is the same stack with a layer of HfO₂, less this stack's.", "check_against_measurements": "This method missed its check: for six elements, differences between mean shifts were 0.32 V off, where 0.25 was allowed and predicting no change gives 0.44. That supports a large change's direction, and not its size. The other quantities are unchecked. No measured shift was compared for Zr.", "limits": "There is no silicon channel, gate metal or fixed charge, and the layer was put at the interface by hand. The potentials have no explicit long-range electrostatics. PET-MAD's energies favour large dipoles more than r²SCAN's do, so it probably exaggerates differences between layers. The slab's free faces can set its gap. The melt's height is fixed by an assumed volume for each oxide, which the added thickness mostly repeats.", "note": "This is one small glass. Its step scatters from glass to glass by 0.6 to 1.2 V, depending on the layer, so only the mean of many is a prediction. A state's shares are as the DFT code divides it among the atoms, and another division would give other shares.", "zero_of_the_shifts": "The blank only adds HfO₂ to HfO₂, which should shift nothing, yet its vacuum step lies 0.26 ± 0.05 V from that of the stack with no layer, for an unknown cause. So the zero of these shifts is unsure by about that much, and those from the blank were mostly more negative than the measured ones. This layer's mean shift is negative from the blank and positive from the stack with no layer, so the calculation doesn't show which way it moves a threshold.", "threshold_shift_of_all_cells_V": {"mean": -0.092, "standard_error": 0.061, "cells": 128, "mean_from_the_stack_with_no_layer": 0.173}, "r2SCAN": {"vacuum_step_hafnia_less_silica_eV": -1.239, "slab_gap_eV": 4.264, "highest_filled_state_shares": {"O": 0.95, "Si": 0.0, "Hf": 0.05, "Zr": 0.0, "Mg": 0.0}, "lowest_empty_state_shares": {"O": 0.34, "Si": 0.02, "Hf": 0.04, "Zr": 0.6, "Mg": 0.0}, "threshold_shift_V": -0.421, "largest_force_left_eV_per_angstrom": 0.15, "dopants": {"Mg": {"effective_coordination_number": 5.36, "oxygen_bond_angstrom": 2.143, "share_of_its_oxygens_on_Si": 0.33, "share_of_its_oxygens_on_Hf": 0.67}, "Zr": {"effective_coordination_number": 5.07, "oxygen_bond_angstrom": 2.071, "share_of_its_oxygens_on_Si": 0.59, "share_of_its_oxygens_on_Hf": 0.44}}, "Si_O_Si_bridges": 40, "oxygens_on_one_Si": 16, "O_O_bonds": 0}, "structure_from_the_learned_potentials": {"cell_angstrom": [10.5, 10.5, 29.0], "elements": "O O O O O O Si O O O O Si O Si O O O O O O Si Si O O O Si O O Si Si O O Si O O O Si Si O O O Si O Si O Si O O O O O Si Si Si O O Si Si O Si O Si O Si O O O Si O O O Si O Hf Hf O O Hf O Hf Hf O O Hf O O Hf O O O O O Hf Hf Hf O O O O O O Hf O Hf O O O Hf O Hf O Hf Hf Hf O O Hf O O O O O O Hf O O O O O O O O Hf O O O Hf Hf O O Hf Hf O O Zr O Mg O O Zr O O O O O O Zr O O Mg O O Zr O Zr Zr", "tags": "0111001010010010101010111001010000101100101101000110011100100100110111011222112211222222211111112221222212221112211111212111122211211221212221111111111111111111111111", "positions_angstrom": [[5.513, 0.102, 5.633], [9.47, 0.616, 9.844], [10.223, 6.241, 12.282], [6.323, 7.592, 10.667], [1.048, 9.253, 6.397], [4.401, 6.578, 8.521], [4.333, 3.25, 9.753], [0.268, 1.223, 5.592], [8.181, 1.661, 11.843], [9.171, 1.807, 7.578], [7.974, 6.078, 5.464], [5.73, 3.433, 15.175], [6.774, 4.021, 6.442], [9.333, 6.546, 8.206], [5.285, 7.998, 14.962], [2.059, 8.61, 8.71], [8.164, 9.487, 11.718], [5.366, 3.629, 8.524], [9.599, 6.601, 9.798], [2.837, 3.448, 9.084], [5.103, 7.725, 9.52], [8.251, 4.642, 6.242], [4.7, 4.163, 11.084], [4.682, 0.107, 14.924], [6.831, 4.143, 12.789], [6.03, 10.327, 8.647], [4.247, 4.987, 6.479], [6.701, 0.274, 10.054], [10.263, 1.562, 8.731], [2.375, 8.782, 10.275], [8.074, 7.434, 7.651], [4.642, 2.486, 6.225], [9.298, 1.867, 5.958], [9.106, 3.44, 5.52], [0.21, 8.493, 14.035], [2.879, 0.58, 6.132], [8.155, 0.427, 10.816], [0.36, 6.434, 10.836], [4.71, 0.629, 8.107], [7.489, 8.835, 5.537], [3.197, 1.303, 12.894], [4.408, 0.924, 6.516], [7.477, 7.466, 13.221], [2.871, 1.279, 11.325], [7.22, 0.104, 7.594], [5.246, 4.402, 12.603], [5.75, 8.758, 8.41], [9.016, 5.047, 7.632], [2.831, 7.26, 6.576], [1.744, 2.474, 11.2], [2.302, 10.321, 10.829], [1.318, 0.357, 6.512], [1.547, 7.996, 7.303], [1.494, 3.566, 10.012], [1.317, 7.749, 10.945], [1.238, 5.101, 10.453], [7.268, 7.373, 6.218], [4.265, 6.544, 6.899], [5.692, 9.291, 12.683], [5.257, 3.793, 6.911], [1.049, 0.831, 8.049], [5.646, 9.484, 14.302], [5.643, 7.14, 6.257], [7.098, 10.354, 5.982], [4.175, 1.76, 10.444], [3.915, 8.309, 10.448], [0.276, 7.023, 7.586], [1.673, 9.002, 14.5], [4.638, 5.803, 13.186], [0.176, 3.021, 9.27], [8.124, 0.929, 5.32], [6.894, 8.38, 12.003], [0.739, 2.423, 18.908], [0.416, 1.832, 23.249], [0.416, 7.087, 23.248], [5.669, 2.985, 23.671], [0.954, 10.456, 17.714], [5.482, 3.181, 18.416], [9.17, 8.236, 23.672], [9.167, 9.672, 22.144], [0.28, 0.578, 19.574], [0.372, 7.721, 17.9], [2.161, 8.234, 23.674], [7.416, 7.088, 23.252], [7.416, 0.583, 21.663], [3.915, 0.582, 21.661], [2.166, 4.421, 22.151], [5.666, 8.236, 23.68], [9.166, 5.794, 23.621], [5.559, 4.557, 20.008], [5.706, 1.823, 19.877], [3.948, 4.635, 17.953], [2.31, 8.59, 17.988], [0.385, 0.995, 16.1], [7.352, 0.545, 19.503], [7.168, 9.853, 14.781], [7.42, 3.309, 21.856], [3.916, 5.834, 21.666], [0.419, 5.825, 21.668], [9.458, 9.856, 16.135], [0.418, 3.3, 21.858], [3.916, 7.085, 23.252], [5.663, 0.545, 23.618], [2.165, 9.67, 22.142], [1.813, 5.814, 14.593], [0.416, 8.549, 21.849], [2.169, 5.792, 23.622], [5.668, 4.425, 22.146], [5.748, 7.046, 19.523], [4.048, 0.506, 19.573], [2.257, 8.299, 15.865], [5.666, 9.673, 22.148], [9.17, 4.423, 22.15], [7.305, 5.834, 19.569], [2.148, 7.255, 19.633], [9.258, 4.727, 20.056], [2.167, 3.597, 18.097], [5.718, 9.791, 19.992], [2.164, 2.982, 23.679], [8.937, 1.859, 19.637], [3.916, 3.308, 21.862], [6.992, 7.422, 17.02], [2.15, 4.696, 19.889], [3.909, 6.071, 19.426], [3.532, 2.208, 18.662], [9.165, 0.542, 23.616], [3.917, 8.556, 21.863], [0.416, 0.575, 21.664], [7.412, 4.283, 18.202], [9.193, 9.876, 19.979], [7.415, 5.835, 21.668], [1.932, 2.393, 16.136], [8.925, 8.207, 17.355], [9.166, 2.984, 23.676], [5.664, 5.794, 23.62], [1.724, 0.124, 14.761], [7.416, 1.839, 23.245], [0.362, 6.215, 19.415], [7.415, 8.556, 21.861], [2.165, 0.54, 23.614], [3.915, 1.835, 23.247], [9.315, 3.414, 18.464], [2.138, 10.089, 19.976], [3.841, 7.291, 17.775], [8.395, 2.857, 13.458], [7.556, 9.797, 17.818], [9.067, 9.639, 13.976], [2.792, 8.404, 13.448], [4.777, 2.713, 16.251], [3.404, 1.608, 14.811], [8.85, 7.053, 19.103], [4.699, 3.318, 13.848], [0.364, 4.8, 17.912], [3.974, 9.849, 17.972], [9.526, 4.32, 14.125], [7.033, 2.456, 14.974], [10.399, 6.144, 14.207], [6.144, 4.952, 15.502], [9.365, 2.094, 16.858], [5.545, 8.473, 18.135], [9.016, 6.954, 15.597], [6.833, 1.69, 17.719], [7.817, 0.776, 16.228], [9.329, 1.187, 14.419], [3.472, 6.881, 14.457], [6.997, 6.732, 15.162]]}, "structure_after_r2SCAN": {"cell_angstrom": [10.5, 10.5, 29.0], "elements": "O O O O O O Si O O O O Si O Si O O O O O O Si Si O O O Si O O Si Si O O Si O O O Si Si O O O Si O Si O Si O O O O O Si Si Si O O Si Si O Si O Si O Si O O O Si O O O Si O Hf Hf O O Hf O Hf Hf O O Hf O O Hf O O O O O Hf Hf Hf O O O O O O Hf O Hf O O O Hf O Hf O Hf Hf Hf O O Hf O O O O O O Hf O O O O O O O O Hf O O O Hf Hf O O Hf Hf O O Zr O Mg O O Zr O O O O O O Zr O O Mg O O Zr O Zr Zr", "tags": "0111001010010010101010111001010000101100101101000110011100100100110111011222112211222222211111112221222212221112211111212111122211211221212221111111111111111111111111", "positions_angstrom": [[5.513, 0.102, 5.633], [9.481, 0.522, 9.773], [10.25, 5.967, 12.22], [6.326, 7.425, 10.541], [1.048, 9.253, 6.397], [4.401, 6.578, 8.521], [4.338, 3.28, 9.755], [0.268, 1.223, 5.592], [8.178, 1.619, 11.674], [9.171, 1.807, 7.578], [7.974, 6.078, 5.464], [5.667, 3.082, 14.95], [6.774, 4.021, 6.442], [9.333, 6.546, 8.206], [5.317, 7.769, 14.954], [2.059, 8.61, 8.71], [8.111, 9.373, 11.592], [5.366, 3.629, 8.524], [9.593, 6.593, 9.797], [2.837, 3.448, 9.084], [5.085, 7.711, 9.49], [8.251, 4.642, 6.242], [4.729, 4.212, 11.073], [4.543, -0.244, 14.78], [6.895, 4.106, 12.819], [6.03, 10.327, 8.647], [4.247, 4.987, 6.479], [6.672, 0.256, 10.048], [10.263, 1.562, 8.731], [2.361, 8.744, 10.27], [8.074, 7.434, 7.651], [4.642, 2.486, 6.225], [9.298, 1.867, 5.958], [9.106, 3.44, 5.52], [0.148, 8.174, 13.726], [2.879, 0.58, 6.132], [8.16, 0.333, 10.731], [0.365, 6.384, 10.816], [4.71, 0.629, 8.107], [7.489, 8.835, 5.537], [3.239, 1.1, 12.757], [4.408, 0.924, 6.516], [7.516, 7.338, 13.05], [2.874, 1.242, 11.219], [7.22, 0.104, 7.594], [5.292, 4.352, 12.608], [5.75, 8.758, 8.41], [9.016, 5.047, 7.632], [2.831, 7.26, 6.576], [1.775, 2.472, 11.193], [2.259, 10.308, 10.728], [1.318, 0.357, 6.512], [1.547, 7.996, 7.303], [1.502, 3.562, 10.003], [1.284, 7.729, 10.948], [1.291, 5.118, 10.349], [7.268, 7.373, 6.218], [4.265, 6.544, 6.899], [5.564, 9.0, 12.504], [5.257, 3.793, 6.911], [1.049, 0.831, 8.049], [5.522, 9.176, 14.118], [5.643, 7.14, 6.257], [7.098, 10.354, 5.982], [4.192, 1.777, 10.406], [3.909, 8.297, 10.427], [0.276, 7.023, 7.586], [1.6, 8.681, 14.179], [4.857, 5.697, 13.43], [0.159, 3.002, 9.313], [8.124, 0.929, 5.32], [6.86, 8.224, 11.862], [0.517, 2.003, 18.594], [0.168, 1.368, 22.835], [0.169, 6.623, 22.833], [5.421, 2.521, 23.256], [0.765, 10.034, 17.363], [5.263, 2.743, 18.076], [8.922, 7.773, 23.258], [8.919, 9.208, 21.729], [0.02, 0.162, 19.184], [0.145, 7.28, 17.597], [1.913, 7.771, 23.259], [7.168, 6.624, 22.838], [7.168, 0.119, 21.248], [3.668, 0.119, 21.246], [1.919, 3.957, 21.736], [5.419, 7.772, 23.266], [8.919, 5.33, 23.207], [5.307, 4.153, 19.609], [5.455, 1.382, 19.518], [3.694, 4.184, 17.563], [2.023, 8.238, 17.697], [0.198, 0.58, 15.705], [7.1, 0.09, 19.118], [7.047, 9.645, 14.44], [7.172, 2.845, 21.442], [3.668, 5.37, 21.251], [0.172, 5.362, 21.254], [9.264, 9.458, 15.867], [0.17, 2.836, 21.444], [3.668, 6.621, 22.838], [5.416, 0.081, 23.203], [1.917, 9.206, 21.728], [1.806, 5.448, 14.657], [0.168, 8.086, 21.435], [1.921, 5.328, 23.208], [5.42, 3.961, 21.732], [5.426, 6.637, 19.05], [3.818, 0.062, 19.185], [1.916, 8.055, 15.661], [5.418, 9.209, 21.734], [8.922, 3.959, 21.735], [7.052, 5.471, 19.112], [2.007, 6.808, 19.207], [9.038, 4.296, 19.664], [1.916, 3.143, 17.712], [5.484, 9.358, 19.609], [1.916, 2.518, 23.264], [8.714, 1.398, 19.278], [3.669, 2.844, 21.447], [6.895, 6.79, 16.81], [1.905, 4.264, 19.506], [3.677, 5.604, 19.012], [3.305, 1.748, 18.256], [8.917, 0.078, 23.202], [3.669, 8.092, 21.449], [0.168, 0.112, 21.25], [7.19, 3.84, 17.892], [8.943, 9.41, 19.514], [7.167, 5.371, 21.254], [1.714, 2.025, 15.848], [8.705, 7.79, 17.091], [8.919, 2.52, 23.261], [5.417, 5.33, 23.206], [1.638, -0.194, 14.415], [7.169, 1.375, 22.831], [0.147, 5.745, 19.052], [7.168, 8.093, 21.447], [1.917, 0.076, 23.2], [3.668, 1.371, 22.832], [9.074, 2.972, 18.117], [1.9, 9.621, 19.574], [3.564, 6.776, 17.061], [8.394, 2.618, 13.362], [7.223, 9.328, 17.418], [8.916, 9.151, 13.7], [2.87, 7.987, 13.456], [4.663, 2.322, 15.965], [3.294, 1.271, 14.653], [8.663, 6.641, 18.849], [4.685, 3.13, 13.624], [0.119, 4.362, 17.528], [3.769, 9.339, 17.627], [9.596, 3.995, 14.065], [6.933, 2.076, 14.713], [10.418, 5.821, 14.15], [6.132, 4.51, 15.48], [9.216, 1.696, 16.51], [5.363, 8.032, 17.591], [8.871, 6.618, 15.311], [6.667, 1.294, 17.408], [7.658, 0.38, 15.923], [9.274, 0.81, 14.122], [3.369, 6.625, 14.915], [6.834, 6.274, 14.814]]}, "run_times": ["melt and quench of 2 cells with the learned potential PET-MAD, 64 runs (166 atoms): 2,265 to 5,915 s each on 4 vCPUs (AMD EPYC, Intel Xeon).", "r²SCAN relaxation, 128 runs (166 atoms): 116 to 1,186 s each on 16 vCPUs (AMD EPYC, Intel Xeon).", "HSE06 single point, 4 runs (166 atoms): 663 to 795 s each on 16 vCPUs (AMD EPYC, Intel Xeon)."]}